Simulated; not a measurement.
{"property": "XPS core-level shifts at a defect", "host": "rock-salt MgO", "formula": "MgO", "space_group": "Fm-3m", "defect": "B on a site of Mg next to Sc on a site of Mg", "symbol": "B_Mg–Sc_Mg(+2)", "charge": 2, "series": ["Core-level shifts of B in rock-salt MgO", "Core-level shifts of Sc in rock-salt MgO", "Core-level shifts of the host's atoms around a guest on a site of Mg next to Sc on a site of Mg in rock-salt MgO"], "method": "Every value is calculated by DFT, and not measured, in the plane-wave PAW program VASP 6.6.1. The cell has 160 sites, on a lattice from r²SCAN in our DFT code, with one mean-value k-point, a cutoff of 410 eV and the PAW files B_GW, Mg_GW, O and Sc_sv. The start is the lowest state of this charge in an earlier search of many sites, shapes and spins, in r²SCAN and HSE06. Its relaxation is in the meta-GGA r²SCAN, as a closed shell. That state's bonds, charges and core levels are used to choose at most three atoms, within 5.5 Å of the defect. On that structure, r²SCAN, the screened hybrid HSE06 and the GGA PBEsol give each one's binding energy as the difference of two total energies (ΔSCF), without and with a whole core hole. Its electron leaves the cell, the valence electrons relax, and the atoms and the other core electrons are held. The hole has no spin, and there is no spin–orbit coupling. Such an energy holds a constant of the PAW file, so only its shift is given, from a reference in the same supercell. Our own code aligns each cell with the perfect one by its far atoms' core levels, and takes out the potential of a charged defect's images, as Kumagai and Oba's point charges (Phys. Rev. B 89, 195205) in the crystal's calculated static permittivity. Bader charges are from critic2, with the smooth valence density summed in the whole density's basins, so they can differ from all-electron ones. The warm-ups start from neutral atoms' density, which in a charged cell draws a harmless warning from VASP's mixer (BRMIX).", "definitions": "A positive shift is to a higher binding energy. It's that between two peaks of one sample, with one Fermi level, in the limit of few defects. A defect that moves the Fermi level also moves all the peaks together, which isn't counted. A charged defect's own potential is counted, with no screening by free carriers or by a nearby defect of the other sign. The initial-state part is from the Kohn–Sham core level in the ground state, and the screening part is the rest, which is negative where the electrons screen the hole better than at the reference. The final state is the one that an SCF with a closed shell reached, and there are no satellites, widths or intensities. Few atoms lie beside a dilute defect, so a shift doesn't show that its peak could be seen. A small v is a vacancy.", "lab_check": "This method missed its lab check, whose mark was a mean miss of 25%. On 36 shifts of a host's atom with one or two known bonds changed, r²SCAN's mean miss was 0.63 eV, or 56% of the measured shifts' mean size (59% in HSE06 and 52% in PBEsol). Of the 34 that were measured at 0.3 eV or more, it gave 33 the right sign and 1 almost no shift, but it gave the smaller shift of Si–H in silicon the wrong sign. All are lines of O, C, Si, Ge or As, so no metal's line was checked, and none was measured at a lone defect in a bulk crystal. They are of the same bond at a surface, at an interface or in a film, where its strain, screening and charge differ. Our shift was too large in 13 of the 14 where our defect was charged (mostly O–H), and too small in 15 of the 22 where it was neutral. On 6 shifts between two forms of a guest, mostly in heavily doped or implanted samples, r²SCAN's mean miss was 2.55 eV (89%), with every sign right. Most of that miss is from two shifts in SiO₂ between forms of opposite charge, which it made about 2.5 times too large.", "known_error": "In our tests in r²SCAN, a cell about twice as large moved 35 shifts at 16 charged defects by a mean 0.02 eV (1.5% of their mean size) and at most 0.08, and 12 shifts at 6 neutral ones by a mean 0.04 eV (6%) and at most 0.15, at a deep defect in silicon. A cutoff of 600 eV with harder PAW files for the light elements moved 20 shifts by a mean 0.01 eV (0.7%). Like atoms' core levels in the perfect cells differ by up to 0.04 eV, and mostly by under 0.01, so a shift of under 0.1 eV means little. Searching 61 defects again, with three times the random moves, found a lower state at 7 of their 183 stable charges (4%).", "notes": ["In our test on one pair of gas molecules, the frozen core of this PAW file for B made the B 1s shift 7% larger than all-electron ΔSCF's in PySCF."], "lines": [{"line": "B 1s", "atom": "B1", "which": "the defect's own B", "neighbours_in_r²SCAN": "3 O at 1.40 to 1.41 Å and 3 Mg at 2.43 to 2.44 Å", "Bader_charge_in_r²SCAN_e": 2.33, "against": "the line of B_Mg(+1) in the same crystal", "shift_eV": {"r²SCAN": 0.27, "HSE06": 0.25, "PBEsol": 0.27}, "agreement_between_methods": "The three methods agree on the sign. They span 0.02 eV, or 8% of their mean size.", "parts_in_r²SCAN_eV": {"initial_state": 0.25, "screening": 0.02}, "alignment_and_images_included_in_r²SCAN_eV": 0.34, "reference_sites_in_r²SCAN": [{"neighbours": "3 O at 1.41 Å and 3 Mg at 2.44 Å", "Bader_charge_e": 2.34}]}, {"line": "Sc 2p", "atom": "Sc2", "which": "the defect's own Sc", "neighbours_in_r²SCAN": "6 O at 2.05 to 2.17 Å", "Bader_charge_in_r²SCAN_e": 2.02, "against": "the line of Sc_Mg(+1) in the same crystal", "shift_eV": {"r²SCAN": 0.04, "HSE06": 0.03, "PBEsol": 0.06}, "agreement_between_methods": "The three methods agree that it's within 0.1 eV of zero. They span 0.03 eV.", "parts_in_r²SCAN_eV": {"initial_state": 0.01, "screening": 0.03}, "alignment_and_images_included_in_r²SCAN_eV": 0.29, "reference_sites_in_r²SCAN": [{"neighbours": "6 O at 2.10 Å", "Bader_charge_e": 2.01}]}, {"line": "O 1s", "atom": "O5", "which": "the O whose bonds the defect changes most, or one of several such, which is on or near a site of its own, 1.4 Å from the nearest part of the defect", "neighbours_in_r²SCAN": "1 B at 1.41 Å and 4 Mg at 2.18 to 2.25 Å", "Bader_charge_in_r²SCAN_e": -1.66, "against": "the line of O in the perfect crystal", "shift_eV": {"r²SCAN": 2.68, "HSE06": 2.69, "PBEsol": 2.55}, "agreement_between_methods": "The three methods agree on the sign. They span 0.14 eV, or 5% of their mean size.", "parts_in_r²SCAN_eV": {"initial_state": 2.54, "screening": 0.14}, "alignment_and_images_included_in_r²SCAN_eV": 0.68, "reference_sites_in_r²SCAN": [{"neighbours": "6 Mg at 2.10 Å", "Bader_charge_e": -1.67}]}], "structure_in_r²SCAN": {"shape": "One B lies 0.92 Å from a 6-fold site of Mg, with 3 O at 1.40 to 1.41 Å and 3 Mg at 2.43 to 2.44 Å. One Sc lies on a 6-fold site of Mg, with 6 O at 2.05 to 2.17 Å. Those two atoms are 3.68 Å apart.", "largest_force_eV_per_Å": 0.03, "nearest_and_most_shifted_atoms": {"columns": "atom, x, y and z (Å from the defect's middle), Bader charge (e), and initial-state shift (eV; B 1s, Mg 2p, O 1s and Sc 2p) from its own site in the perfect crystal, or for one of the defect's own atoms from its reference", "rows": ["B1 -1.287 0.273 1.287 +2.33 +0.25", "Sc2 1.287 -0.272 -1.286 +2.02 +0.01", "O3 -0.833 -0.176 2.538 -1.66 +2.49", "O4 -2.538 -0.176 0.832 -1.66 +2.49", "O5 -0.830 1.524 0.830 -1.66 +2.54", "O6 -0.756 -0.259 -1.482 -1.55 +0.58", "O7 1.481 -0.259 0.757 -1.55 +0.59", "O8 1.344 -2.369 -1.343 -1.60 +1.02", "O9 1.312 1.840 -1.311 -1.60 +1.16", "O10 3.450 -0.259 -1.355 -1.61 +0.88", "O11 1.353 -0.260 -3.452 -1.61 +0.87", "Mg12 -2.961 -0.280 2.962 +1.66 +1.00", "Mg13 -0.741 1.949 2.965 +1.66 +1.02", "Mg14 -2.967 1.950 0.741 +1.66 +1.02", "O15 -2.849 1.836 2.849 -1.66 +0.79", "O16 -0.749 -2.498 0.749 -1.63 -0.08"]}, "references": {"B_Mg(+1)": "One B lies 0.91 Å from a 6-fold site of Mg, with 3 O at 1.41 Å and 3 Mg at 2.44 Å.", "Sc_Mg(+1)": "One Sc lies on a 6-fold site of Mg, with 6 O at 2.10 Å."}, "primitive_cell_Å": ["2.1019 -2.1019 0.0000", "-2.1019 0.0000 -2.1019", "2.1019 2.1019 0.0000"], "supercell_matrix": [[1, 4, 5], [-1, -2, 3], [3, -2, -1]], "nearest_image_Å": 12.6}, "run_times": ["r²SCAN relaxation in VASP, with core levels and a triplet's single point, 3 runs (160 atoms): 546 to 899 s each on 16 vCPUs (AMD EPYC, Intel Xeon).", "r²SCAN relaxation of the perfect cell in VASP, with core levels and Bader charges (160 atoms): 262 s on 16 vCPUs (AMD EPYC).", "r²SCAN single point in VASP, and its Bader charges in critic2, 4 runs (160 atoms): 145 to 300 s each on 16 vCPUs (AMD EPYC, Intel Xeon).", "r²SCAN single points without a core hole and with each, in VASP, from a semilocal warm-up, 4 runs (160 atoms): 268 to 1,855 s each on 16 vCPUs (AMD EPYC, Intel Xeon).", "HSE06 single point without a core hole, in VASP, from a semilocal warm-up, 4 runs (160 atoms): 462 to 763 s each on 16 vCPUs (AMD EPYC, Intel Xeon).", "HSE06 single point with a core hole, in VASP, from a semilocal warm-up, 6 runs (160 atoms): 446 to 979 s each on 16 vCPUs (AMD EPYC, Intel Xeon).", "PBEsol single points without a core hole and with each, in VASP, from a semilocal warm-up, 4 runs (160 atoms): 109 to 285 s each on 16 vCPUs (AMD EPYC, Intel Xeon).", "PBEsol single point without a core hole, in VASP, from a semilocal warm-up (160 atoms): 59 s on 16 vCPUs (AMD EPYC)."]}